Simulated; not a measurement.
{"formula": "Sr7Hf(BO3)6", "space_group": "R-3", "property": "Seebeck coefficient against doping and temperature", "of": {"carriers": "electrons"}, "method": {"name": "Boltzmann equation at a constant relaxation time, on HSE06's bands with spin–orbit coupling, as our own script fitted them to its levels and r²SCAN's", "program": "The DFT code and BoltzTraP2 26.3.1", "known_error": "In our only tests with gaps over 1 eV in r²SCAN, on three oxides and TiCoSb, whose gaps reach 2.2 eV, it fell short of all 14 measured coefficients, typically by a third."}, "notes": ["BoltzTraP2 interpolated the bands from 86 k-points that symmetry leaves distinct, and misses further points near the edges by about 2 meV.", "Each mass is that of one parabolic band with as many electrons and the same conductivity or Seebeck coefficient.", "The values without an axis are for grains of all orientations side by side.", "While one sign of carrier conducts, the coefficient depends on how the relaxation time changes with energy, and not on its length. The second set of values has scattering in proportion to the density of states, which in doped crystals missed measurements by more, nearly always falling short, and sometimes had the wrong sign.", "The highest power factor is sought among the dopings of 10¹⁷ to 10²¹ per cm³ that give the coefficient the carriers' own sign, and leave the Fermi level within 0.5 eV of the gap.", "Doping only moves the Fermi level in the static crystal's bands, which is crude at 10²¹ per cm³. Phonon drag and polarons are left out, and whether the crystal can be so doped or so heated isn't calculated.", "The remaining notes are on the crystal's structure and ground state.", "The gap in r²SCAN is typically 20 to 30% too narrow, by our tests."], "structure": {"cell": {"a": 12.497, "c": 9.413}, "sites": [["Sr", "3a", 0, 0, 0], ["Sr", "18f", 0.0406, 0.4628, 0.316], ["Hf", "3b", 0, 0, 0.5], ["B", "18f", 0.0553, 0.1988, 0.2429], ["O", "18f", 0.0067, 0.7428, 0.7992], ["O", "18f", 0.0399, 0.1561, 0.3844], ["O", "18f", 0.0475, 0.8669, 0.1581]], "relaxed_in": "r²SCAN", "starting_structure": "a calculated one from the Materials Cloud three-dimensional crystals database, as copied in the data set Massive Atomic Diversity"}, "values": {"net_doping_per_cm3": [1e+18, 1e+19, 1e+20, 1e+21], "seebeck_coefficient_microvolt_per_K": {"300 K": [-429, -236, -82, -9], "600 K": [-519, -323, -143, -27], "900 K": [-575, -378, -190, -51]}, "seebeck_coefficient_with_scattering_by_density_of_states_microvolt_per_K": {"300 K": [-375, -187, -47, 51], "600 K": [-463, -267, -91, 51], "900 K": [-515, -318, -130, 29]}, "seebeck_coefficient_by_axis_microvolt_per_K": {"a": {"300 K": [-429, -237, -83, -11], "600 K": [-520, -324, -144, -30], "900 K": [-576, -379, -192, -53]}, "c": {"300 K": [-428, -236, -81, -5], "600 K": [-517, -321, -140, -21], "900 K": [-572, -375, -187, -45]}}, "conductivity_over_relaxation_time_1e18_per_ohm_m_s": {"300 K": [0.044, 0.44, 4.0, 17], "600 K": [0.04, 0.4, 3.6, 16], "900 K": [0.032, 0.32, 2.9, 13]}, "conductivity_over_relaxation_time_by_axis_1e18_per_ohm_m_s": {"a": {"300 K": [0.047, 0.47, 4.3, 19], "600 K": [0.043, 0.42, 3.9, 17], "900 K": [0.035, 0.35, 3.1, 15]}, "c": {"300 K": [0.039, 0.38, 3.5, 14], "600 K": [0.034, 0.34, 3.1, 13], "900 K": [0.028, 0.27, 2.5, 11]}}, "fermi_level_above_the_conduction_band_bottom_eV": {"300 K": [-0.06, 0.0, 0.12, 0.4], "600 K": [-0.19, -0.06, 0.09, 0.37], "900 K": [-0.34, -0.16, 0.04, 0.32]}, "conductivity_mass_in_electron_masses": {"300 K": [0.64, 0.64, 0.7, 1.6], "600 K": [0.71, 0.71, 0.78, 1.8], "900 K": [0.87, 0.88, 0.97, 2.1]}, "seebeck_mass_in_electron_masses": {"300 K": [0.6, 0.61, 0.62, 0.31], "600 K": [0.61, 0.61, 0.61, 0.46], "900 K": [0.63, 0.63, 0.63, 0.57]}, "highest_power_factor_over_relaxation_time_1e10_W_per_m_K2_s": {"300 K": 3.1, "600 K": 7.4, "900 K": 11}, "doping_at_that_power_factor_per_cm3": {"300 K": 4e+19, "600 K": 9e+19, "900 K": 1e+20}, "seebeck_coefficient_at_that_power_factor_microvolt_per_K": {"300 K": -137, "600 K": -154, "900 K": -170}, "gap_of_these_bands_eV": 6.12}, "ground_state": {"method": "r²SCAN", "program": "dft", "energy_above_hull_meV_per_atom": 0, "magnetic_order": "none"}, "notes_on_the_results": {"notes": ["The bands are r²SCAN's, corrected by a fit to HSE06's own levels at 36 k-points. Near the edges the fit misses a point that is left out of it by about 2 meV, on average.", "The bands have a gap of 6.12 eV, against a gap of 5.00 eV in r²SCAN with spin–orbit coupling.", "Within 0.3 eV of their bottom, the conduction bands have minima at Γ (one valley)."]}, "run_times": {"this_property": ["r²SCAN+SOC single point with band energies, 7 runs (32 atoms, 3×3×3 k-mesh): from 21 s (bands at 6 k-points) to 98 s (bands at 39 k-points) on 16 vCPUs (Intel Xeon), summing to 5.9 min.", "Gaussian-process model of a hybrid's correction to the bands, 3 runs: 1 to 2 s each on 4 vCPUs (AMD EPYC), summing to 4 s.", "HSE06+SOC single point with band energies, 5 runs (32 atoms, 3×3×3 k-mesh, bands at 6 k-points, light settings): 7.8 to 9.2 min each on 16 vCPUs (Intel Xeon), summing to 43 min.", "BoltzTraP2, band interpolation and Boltzmann transport (32 atoms, 21 bands, 86 irreducible k-points): 4 s on 4 vCPUs (AMD EPYC).", "BoltzTraP2, band interpolation and search for valleys (32 atoms, 21 bands, 86 irreducible k-points): 2 s on 4 vCPUs (AMD EPYC).", "Together these used 13 vCPU-hours."]}}